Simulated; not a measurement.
{"formula": "TaIrGa", "space_group": "P-6m2", "property": "orbital make-up of the electronic states", "method": {"name": "r²SCAN, with Löwdin's projections of the states", "program": "our DFT code", "known_error": "In our tests on 61 crystals, our DFT code and VASP agreed within 0.05 eV on a centre and 1 point on a share nine times in ten, but another choice of orbitals often changes a share by 10 to 60% of itself, and typically moves a centre by 0.1 eV, or by 0.3 for an early metal's d and 0.7 for a metal's p."}, "notes": ["Our DFT code projects the states on free atoms' orbitals, made orthogonal by Löwdin's method, and our own script averages over energy, so counts and shares are approximate.", "A shell's centre is the mean energy of the middle 80% of its filled states, over all its element's atoms, and its marks are the means around their 10% and 90% points. Its count includes its share of the bonds, so a formally empty shell has one too.", "Energies are from the Fermi level, and states are counted down to −12 eV, or −17 for Ta 5d, Ga 4s and Ga 4p. A shell may have gaps between its marks, so its centre is a mean and needn't be a level. Weight in a distant band can pull a mark far out, and the centre too.", "Densities of states are of both spins, and are converged to about 5%, except beside narrow peaks and in dips. Those at the Fermi level are averaged over about 0.1 eV, so beside a steep edge they take in its tail.", "The rest of the states lies in shells that aren't named, such as most elements' outer s, or in no orbital, as between the atoms. Most metals' empty p shells aren't projected on, so their neighbours' counts and shares take in part of that weight.", "These states are calculated without spin–orbit coupling, which would split Ir 5d and Ta 5d."], "structure": {"cell": {"a": 4.321, "c": 2.845}, "sites": [["Ta", "1a", 0, 0, 0], ["Ir", "1d", "1/3", "2/3", 0.5], ["Ga", "1f", "2/3", "1/3", 0.5]], "relaxed_in": "r²SCAN", "starting_structure": "a calculated one from the Alexandria database"}, "values": {"filled_shells": {"Ta 5d": {"electrons_per_atom": 4.0, "centre_eV": -2.81, "lower_mark_eV": -6.4, "upper_mark_eV": -0.6}, "Ir 5d": {"electrons_per_atom": 7.9, "centre_eV": -3.39, "lower_mark_eV": -5.5, "upper_mark_eV": -1.4}, "Ga 4s": {"electrons_per_atom": 1.1, "centre_eV": -7.5, "lower_mark_eV": -10.0, "upper_mark_eV": -2.1}, "Ga 4p": {"electrons_per_atom": 2.4, "centre_eV": -4.0, "lower_mark_eV": -7.8, "upper_mark_eV": -0.9}}, "states_at_the_fermi_level_per_eV_per_atom": 0.35, "mean_states_per_eV_per_atom_in_ranges_from_the_fermi_level": {"−1.5 to 0 eV": 0.63, "−0.3 to 0 eV": 0.38, "0 to 0.3 eV": 0.36, "0 to 1.5 eV": 0.37}, "shares_at_the_fermi_level_percent": {"Ta 5d": 52, "Ir 5d": 26, "Ga 4p": 15, "Ga 4s": 1, "the rest": 5}, "states_at_the_fermi_level_per_eV_per_atom_of_its_element": {"Ta 5d": 0.55, "Ir 5d": 0.27, "Ga 4s": 0.015, "Ga 4p": 0.16}}, "ground_state": {"method": "r²SCAN", "program": "our DFT code", "energy_above_hull_meV_per_atom": 28, "magnetic_order": "none"}, "notes_on_the_results": {"notes": ["Within 1.5 eV of the Fermi level the density of states, per eV and atom and averaged over about 0.1 eV, is highest (1.09) at the lower end of that range. Within 1.5 eV of the Fermi level it is lowest (0.26) at +0.85 eV.", "The remaining notes are on the crystal's structure and ground state.", "The crystal lies 28 meV per atom above another structure of this formula, one from OQMD in space group P-62m."]}, "run_times": {"this_property": ["Our DFT code, r²SCAN single point with density of states (3 atoms, 1,200 k-points, 7,452-point k-mesh for the density of states): 16 s on 4 vCPUs (AMD EPYC)."]}}